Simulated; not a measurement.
{"film": "amorphous In–Ga–Zn oxide (In:Ga:Zn = 1:4:1)", "defect": "one or two trapped holes", "series": "Trapped holes in amorphous In–Ga–Zn oxide (In:Ga:Zn = 1:4:1), from site to site", "method": "Plane-wave PAW DFT in our DFT code, at the one k-point (¼, ¼, ¼) and at the film's own fixed lattice. r²SCAN found the structures, with the middle of a smooth cutoff at 330 eV in the searches and then at 540 eV. HSE06, DD-PBE0 and HISS are single points at those structures, at 510 eV. DD-PBE0 has 1/ε∞ = 0.294 of exact exchange, by the film's calculated ε∞, and HISS is a double range-separated hybrid. An even number of electrons was relaxed without spin, and then tested for a lower magnetic state in r²SCAN, but not in the hybrids. \"HSE06, relaxed\" is no single point, but has each structure converged again in HSE06. At each charge DFT relaxed starting structures about the site. Where a first round of those gave a form of the wanted sort, with an even number of electrons, a learned potential proposed more. The lowest form of that sort was taken, which needn't be the lowest in the cell. Where hops were searched, it then settled, step by step, into any lower minimum that it reaches with its charge kept, either over less than 0.2 eV or, if that minimum is no hop away, by a way no higher than its lowest hop. The film wasn't annealed about it. No atom comes or goes, and charge 0 is the perfect film. At +2 two O are bonded, as a peroxide. The first starts lay within about 3.5 Å of the chosen O, and were followed wherever they relaxed to. At +1 one hole is trapped, within 4.2 Å of the chosen O, and may lie on other atoms. A single hole counts as trapped if two atoms have at least 0.45 of its spin in r²SCAN, by Hirshfeld's moments. r²SCAN tends to spread a hole, and to distort the film too little about it. It may find none where a hybrid would, and the hybrids' single points may bind one too weakly. That, or a missed form, would make the correlation energy U too low. So a hole was also relaxed in HSE06 directly, with the metals pushed back from one O near the defect, and the spin set there. It began from r²SCAN's lowest minimum, or from the form with no hole, and r²SCAN's starts may include its result. In \"HSE06, relaxed\", levels and comparisons between sites take the lower of the two forms, unless that hole went over 4.2 Å away. Where it's over 0.1 eV the lower, those comparisons leave out the other methods' values that involve this charge, as a film's means always do. They leave out those values in every method where HSE06's hole didn't stay at the defect, and r²SCAN's lies over 0.2 eV above one that spread or went elsewhere. A formation energy has the Fermi level at the same method's conduction edge and has Kumagai and Oba's correction for a charge's images. A level (q/q′) is the Fermi level at which those charges' lowest forms tie. Unless they say otherwise, levels are counted from the same method's conduction edge in the perfect cell, with its atoms at rest, so a positive one is in the band. The valence edge is that cell's highest filled level, and a level under it means that the holes would rather be in the band. Two charges' forms may lie at different places, and what is calculated from both then includes the energy of that move. The edges are from a 2×2×2 mesh through Γ. Electrons that spread over more than a quarter of the atoms are the band's, and give no value. Atoms' charges and spins, lengths and harmonic wavenumbers are r²SCAN's, the last with all but the defect's own atoms held. A free energy adds the ideal gases, those atoms' modes and an O₂'s spin states, less the chosen O's three modes for each O of the film that those atoms include or replace, and no other change in the film's vibrations or edges. To see whether the glass itself had relaxed, each of r²SCAN's forms was undone and relaxed, which can miss a gain. A form one hop away wasn't, and may include one. It's the end of a hop that was recorded, and others may end lower. In, Ga and Zn count as bonded to O, F or N within 2.65, 2.35 and 2.5 Å, and to Cl within 0.35 more. Two anions are bonded within 2.1 Å, or 2.3 with Cl. A metal's count of O leaves out an added O₂. Its bond to O is broken or made if it passes that length by 0.15 Å on both sides. Coordinates are in Å from the middle of the defect's anions, or from the O that has most of a lone hole, as are a form's distances to the chosen site and to other forms. The film's change leaves out any atom that is added or taken out, with its bonds.", "film's_making": "The film is modelled by 8 cubic, periodic and stoichiometric cells of 174 atoms, with no surface and no hydrogen of their own. A learned potential cooled each from a melt, at 10 K/ps from 1,900 to 700 K, at no pressure. r²SCAN relaxed the cells to zero pressure, though a cube keeps a shear stress of about 1 GPa, and aged them: it put a vacancy (neutral, and +2) or a proton at each O, or a hydride beside each metal atom, relaxed, undid that and relaxed again, and kept any form that was over 0.04 eV lower with no O–O or metal–metal bond. A wider search can still find lower ones. A sputtered or ALD film isn't made so, and its structure may differ.", "known_errors": "At 30 sites of ten such defects in three compositions, r²SCAN's search was repeated with up to twice the starts and other random shakes. Of their 55 forms, 51 kept their energy within 0.05 eV. The other four differed by 0.3 to 0.5 eV (20 to 35% of r²SCAN's mean gap), two each way, so a search can miss a lower form. In cells four times as large, relaxed again in r²SCAN at the lower cutoff and with no new search, 55 formation energies moved by 0.13 eV, and 39 levels by 0.12 (root mean squares; both about 9% of that gap). Those of charged added O, of two holes and of two trapped electrons moved by up to 0.5. One lone hole spread further there. At the same structures, 16 r²SCAN levels differed in VASP by 0.04 eV, and 47 formation energies by 0.08 (root mean squares; 3 and 6% of that gap). From each method's conduction edge, 27 two-electron levels of added O, and of N, F or Cl in an O's place, lay on average 0.60 eV higher in r²SCAN than in the RPA with G₀W₀'s edge, and 0.42 higher in HSE06 (20 and 14% of G₀W₀'s gap). DD-PBE0's and HISS's differed from the RPA's by 2 and 4% of it (root mean squares).", "lab_check": "No energy or level of this defect in an amorphous film was compared with a measurement, so those and their trends with composition are unchecked. We found no sound measured energy of a peroxide of In, Ga or Zn. In crystals, the enthalpies of making Li₂O₂, SrO₂ and BaO₂ from their metals' oxides and O₂ were compared with measured ones, at 298 K and with r²SCAN's harmonic modes. HSE06's were too high by 0.29 eV for each added O (a root mean square; 49% of their size), which misses our bar of 0.2 eV, DD-PBE0's by 49%, HISS's by 41% and r²SCAN's by 27%. HSE06's changes between metals were off by 17% of the measured changes, within our bar of 50%. In crystalline β-Ga₂O₃ a spin resonance is put down to a hole that traps itself on one O, though that is disputed. r²SCAN's search found none there, which is a miss. HSE06's direct relaxation was added after that, and so doesn't count, but traps one, with its level 0.14 eV (3% of the gap) over the valence edge. HSE06's gap of amorphous InGaZnO₄ is 21% under measured ones, and DD-PBE0's and HISS's are 8 to 9% over.", "cell": {"atoms": "In12 Ga48 Zn12 O102", "side_Å": 12.82, "film's_density_g/cm³": 5.53}, "site": "cell 2, site 123, an O that was chosen for having the largest share of its cell's highest filled level in r²SCAN", "that_O_in_the_perfect_film": {"its_metals_(and_how_many_O_each_has)": "Ga at 1.86 Å (5 O), Zn at 2.01 Å (4 O), Zn at 2.03 Å (4 O), Zn at 2.19 Å (4 O)", "Bader_charge_e": -1.28, "electron's_potential_energy_over_the_mean_at_O_eV": 0.07, "atoms_within_3.5_Å_of_it_xyz": "O 0.00 0.00 0.00; Ga -0.79 -0.35 1.65; Zn -0.14 1.77 -0.96; Zn 1.51 -1.32 -0.28; Zn -1.35 -0.98 -1.41; O -2.50 -0.84 0.20; O 0.12 -1.74 -2.31; O 2.78 -0.28 0.86; O -0.13 0.96 -2.76; O 0.72 -0.81 2.79; O -1.37 1.24 2.47; O 0.92 -2.88 0.80; O -1.92 2.50 -0.37; Zn 2.10 0.58 2.43; O -1.74 -1.76 2.43"}, "cell's_gap_eV": {"r²SCAN": 1.83, "HSE06": 2.99, "DD-PBE0": 4.13, "HISS": 3.94, "HSE06, relaxed": 3.02}, "calculated_static_permittivity_in_the_correction": 11.9, "charges": [{"charge": "+2", "starting_structures": "48, of which 2 shared their charge with a band, or had no bond to hold it", "it_is": "a peroxide ion", "bonds": ["O–O at 1.488 Å"], "its_anions": [{"atom": "O", "its_metals_(and_how_many_O_each_has)": "In at 2.23 Å (5 O), Ga at 2.31 Å (5 O)", "Bader_charge_e": -0.68}, {"atom": "O", "its_metals_(and_how_many_O_each_has)": "Ga at 1.92 Å (4 O), Zn at 2.13 Å (4 O)", "Bader_charge_e": -0.73}], "from_the_chosen_site_Å": 3.79, "film's_change": {"furthest_move": "O by 1.76 Å", "move_over_0.5_Å": "2 O, 1 Zn, 1 In and 1 Ga", "bonds_broken": "4 Ga–O and 3 Zn–O", "bonds_made": "3 Ga–O and 1 Zn–O"}, "atoms_within_3.5_Å_xyz": "O 0.04 0.64 0.38; O -0.04 -0.64 -0.38; Ga -1.35 -0.48 -1.77; Zn 1.82 -1.53 -0.91; In 1.57 1.92 -0.61; Ga -2.15 1.36 0.58; O -2.14 1.10 -1.25; O 2.50 0.24 -1.36; Zn -1.33 -1.26 2.24; O -1.73 0.77 2.42; O -2.48 -1.70 0.80; O 0.50 -1.97 2.59; O 0.16 3.37 -0.70; O -0.49 -0.34 -3.40; O -1.75 -2.28 -1.93", "its_own_atoms'_wavenumbers_cm⁻¹": [866, 514, 354, 289, 266, 226], "formation_energy_eV": {"r²SCAN": 3.68, "HSE06": 4.08, "DD-PBE0": 5.06, "HISS": 4.99, "HSE06, relaxed": 4.13}, "of_which_the_images'_correction_in_r²SCAN_eV": 0.36}, {"charge": "+1", "starting_structures": "12, of which 11 spread the hole over many atoms and 1 trapped their charge on other atoms", "no_form_in_r²SCAN": "r²SCAN found none here.", "the_hole_as_it_relaxed_in_HSE06_directly,_with_that_method's_lengths_and_spins": {"atoms_with_at_least_0.1_of_the_hole's_spin": [{"atom": "O", "its_metals_(and_how_many_O_each_has)": "Ga at 1.88 Å (4 O), Zn at 2.00 Å (4 O), Zn at 2.16 Å (5 O)", "spin": 0.6}, {"atom": "O", "its_metals_(and_how_many_O_each_has)": "Ga at 1.89 Å (5 O), Zn at 2.04 Å (4 O), Zn at 2.06 Å (5 O)", "spin": 0.31, "from_the_first_Å": 2.4}], "from_the_chosen_site_Å": 2.63, "from_the_other_charges'_forms_Å": {"+2": 5.6}, "film's_change": {"furthest_move": "Zn by 0.33 Å", "bonds_made": "1 Zn–O"}, "formation_energy_eV": {"HSE06, relaxed": 2.58}, "notes": ["This is from a second start. From the first, which isn't counted, the hole went to an O 5.5 Å away, where it lies 0.33 eV lower."]}}], "levels_from_the_conduction_edge_eV": {"(+2/0)": {"r²SCAN": -1.84, "HSE06": -2.04, "DD-PBE0": -2.53, "HISS": -2.5, "HSE06, relaxed": -2.07}, "(+2/+1)": {"HSE06, relaxed": -1.55}, "(+1/0)": {"HSE06, relaxed": -2.58}}, "those_levels_over_the_valence_edge_eV": {"(+2/0)": {"r²SCAN": -0.01, "HSE06": 0.95, "DD-PBE0": 1.6, "HISS": 1.44, "HSE06, relaxed": 0.95}, "(+2/+1)": {"HSE06, relaxed": 1.47}, "(+1/0)": {"HSE06, relaxed": 0.43}}, "correlation_energy_U,_the_second_electron's_level_less_the_first's_eV": {"HSE06, relaxed": -1.04}, "notes": ["In r²SCAN the level (+2/0) is under the valence edge, so that charge's holes would rather be in the band."], "note_on_the_runs": "A run of rough relaxations has up to four, with the time of all and the steps of the longest.", "run_times": ["rough r²SCAN relaxations of a search, in our DFT code, 32 runs (174 atoms): 225 to 2,581 s each on 4 vCPUs (AMD EPYC, Intel Xeon).", "relaxations with a learned potential, and not DFT (174 atoms): 6 s on one shared H100.", "r²SCAN relaxation and single point, in our DFT code, 2 runs (174 atoms): 178 to 251 s each on 8 vCPUs (AMD EPYC).", "single points in HSE06, DD-PBE0, HISS, with the search for lower states, in our DFT code, 2 runs (174 atoms): 39 to 41 s each on one H100.", "HSE06 relaxation and single point, in our DFT code, 4 runs (174 atoms): 22 to 82 s each on one H100.", "r²SCAN force constants by finite differences, in our DFT code, 2 runs (174 atoms): 278 to 481 s each on 8 vCPUs (AMD EPYC, Intel Xeon).", "rough r²SCAN relaxations of a search, in our DFT code (174 atoms): 54 s on 8 vCPUs (AMD EPYC).", "single points in r²SCAN, HSE06, DD-PBE0, HISS, with the search for lower states, in our DFT code (174 atoms): 160 s on one H100.", "single points in HSE06, with the search for lower states, in our DFT code (174 atoms): 41 s on one H100."]}